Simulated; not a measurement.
{"formula": "IrAs0.75Sb2.25", "space_group": "Im-3", "property": "random alloy", "of": {"alloy": "Ir(As1-xSbx)3", "x": 0.75}, "method": {"name": "r²SCAN on a special quasirandom cell of 96 atoms, at 0 K and without the entropy of mixing; the gap is HSE06's without spin–orbit coupling, self-consistent on one k-point, plus what a dense mesh adds in the end members, and with degenerate band edges averaged", "program": "The DFT code, and icet 4.0 for the arrangement", "known_error": "In our tests on nine compounds of Pd, Pt or Ir without moments, none an oxide, fluoride or chloride, HSE06 missed the measured gap by 0.3 eV on average, either way; in 15 alloys, mostly of tetrahedral semiconductors, its bowing was 0.2 eV off on average."}, "notes": ["A point with no name holds a band edge of an end member, and in the alloy may lie on a valley's slope.", "The distances are means over each shared site's 4 nearest atoms.", "The formation energy is relative to fcc Ir, rhombohedral Sb and black As (not its usual form).", "Coordinates of k are in the reciprocal axes of the conventional cell."], "structure": {"cell": {"a": 9.136}, "sites": [["Ir", "8c", 0.25, 0.25, 0.25], [{"As": 0.25, "Sb": 0.75}, "24g", 0, 0.1515, 0.3415]], "relaxed_in": "r²SCAN", "starting_structure": "one between the relaxed IrAs3 and IrSb3, both begun in the structure of IrAs3, which is a measured one from the Crystallography Open Database"}, "values": {"band_gap_eV": 0.51, "band_gap_with_spin_orbit_eV": null, "gap_type": "direct", "valence_top_at": "Γ", "conduction_bottom_at": "Γ", "gaps_to_the_conduction_edge_at_other_points_eV": {"near k = (0.23, 0.21, 0)": 0.73, "P": 0.81}, "bowing_at_this_x_eV": 1.06, "end_members_gaps_in_this_structure_eV": {"IrAs3": 0.76, "IrSb3": 0.68}, "mixing_energy_meV_per_atom": 41.6, "interaction_parameter_eV_per_shared_site": 0.296, "formation_energy_eV_per_atom": -0.384, "density_g_per_cm3": 9.1, "volume_Å3_per_atom": 23.83, "volume_above_vegards_law_percent": 0.4, "mean_nearest_neighbour_distances_Å": {"Ir–As": 2.52, "Ir–Sb": 2.62, "As–As": 2.75, "As–Sb": 2.78, "Sb–Sb": 2.88}}, "ground_state": {"method": "r²SCAN", "program": "dft", "energy_above_hull_meV_per_atom": 42}, "notes_on_the_results": {"notes": ["The gap with spin–orbit coupling has no value, since an end member's gap in r²SCAN is too narrow for the coupling's change to be told. Taken as it stands, the coupling's change of 0.02 eV would give 0.53 eV.", "The structure is the supercell's average, in IrAs3's symmetry, and the atoms lie up to 0.14 Å from its sites. A learned potential took the relaxation's first steps, and DFT finished it."]}, "run_times": {"this_property": ["r²SCAN single point, 6 runs (16 atoms): from 6 s (32 k-points, light settings) to 23 s (5×5×5 k-mesh) on 4 vCPUs, summing to 80 s.", "r²SCAN relaxation (16 atoms, 4×4×4 k-mesh, 5 steps): 26 s on 4 vCPUs (Intel Xeon).", "r²SCAN single point with band energies (16 atoms, 5×5×5 k-mesh, bands at 35 k-points): 6 s on 16 vCPUs (AMD EPYC).", "r²SCAN single point with band energies, 2 runs (16 atoms, 5×5×5 k-mesh, bands at 2 k-points): 16 to 18 s each on 4 vCPUs (Intel Xeon).", "r²SCAN+SOC single point with band energies, 2 runs (16 atoms, 32 k-points): 11 s (with a search for the band edges over many further k-points) and 17 s (bands at 7 k-points) on 16 vCPUs (AMD EPYC).", "The learned potential PET-MAD, first guess at the structure, which DFT may not use (16 atoms): 10 s on 4 vCPUs (AMD EPYC).", "r²SCAN single point, 7 runs (16 atoms): from 6 s (3×3×3 k-mesh, light settings) to 24 s (48 k-points) on 4 vCPUs (AMD EPYC), summing to 1.8 min.", "r²SCAN relaxation, 2 runs: 6 s (16 atoms, 4×4×4 k-mesh, 5 steps) and 2.6 min (96 atoms, 2×2×2 k-mesh, 4 steps) on 16 vCPUs (AMD EPYC).", "r²SCAN single point with band energies, 5 runs (16 atoms): from 11 s (4×4×4 k-mesh, bands at 2 k-points) to 25 s (4×4×4 k-mesh, bands at 23 k-points) on 4 vCPUs (AMD EPYC), summing to 73 s.", "r²SCAN single point with band energies (96 atoms, 1 k-point, bands at 14 k-points): 2.2 min on 16 vCPUs (AMD EPYC).", "The learned potential PET-MAD, relaxations of the shaken end members, with the choice of their supercell (96 atoms): 33 s on 4 vCPUs (AMD EPYC).", "HSE06 single point with band energies, 4 runs (16 atoms, bands at 3 k-points): from 32 s (32 k-points) to 46 s (6 k-points) on 16 vCPUs (AMD EPYC), summing to 2.5 min.", "icet and the learned potential PET-MAD, search for a special quasirandom structure, and its relaxation to start DFT from (96 atoms): 45 s on 4 vCPUs (AMD EPYC).", "r²SCAN+SOC single point with band energies, 2 runs (16 atoms, 6 k-points, bands at 3 k-points): 30 to 32 s each on 4 vCPUs (AMD EPYC).", "HSE06 single point with unfolded bands (96 atoms, 1 k-point, bands at 3 k-points): 61 min on 32 vCPUs (AMD EPYC).", "Together these used 35 vCPU-hours.", "Of these, the runs added for a random alloy's supercell (methods run: r²SCAN, a learned potential, HSE06, r²SCAN+SOC) used 35 vCPU-hours.", "A calculation may also rest on runs that weren't added for it.", "Its runs, timed or not, include those on its pure end members."]}}